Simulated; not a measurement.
{"formula": "La4Ni13C4", "space_group": "Cmmm", "property": "optical response and colour of a metal", "method": {"name": "r²SCAN", "program": "dft", "known_error": "In our tests on 21 metals, its reflectance near 633 nm missed the measured one by 4 percentage points in the median, but by 19 to 28 in copper, TiN and AuAl₂, and in an earlier test by 38 in VN."}, "notes": ["The spectrum is that of independent particles, without local fields or spin–orbit coupling. The free electrons' damping isn't calculated, but taken as 0.1 eV. The transitions between bands are smeared by 0.1 eV, and their lifetimes, which would smooth peaks and dips, are left out.", "A reflectance is a flat surface's at normal incidence, and the colour is that of its mirror reflection in daylight. They and ε are means over polarisations. The film is free-standing and has that mean ε, and the sunlight is AM1.5G. The sphere is far smaller than the wavelength, and a value for a range is a mean over photon energy.", "r²SCAN misplaces the f levels of La, so the transitions from or to them are unreliable.", "The lowest plasmon is taken as the first energy at which ε₁ rises through zero with an ε₂ under 2, or under 5 if that zero is sharp. The strongest peak of energy loss can lie far higher. Over 8 eV ε₁ often grazes zero, so the plasmon can be many eV wide, and another zero could have counted. Its energy hasn't been tested against measurement."], "structure": {"cell": {"a": 11.93, "b": 12.044, "c": 3.967}, "sites": [["La", "4g", 0.1578, 0, 0], ["La", "4i", 0, 0.3099, 0], ["Ni", "2c", 0.5, 0, 0.5], ["Ni", "4e", 0.25, 0.25, 0], ["Ni", "4g", 0.3804, 0, 0], ["Ni", "8q", 0.1092, 0.1756, 0.5], ["Ni", "8q", 0.18, 0.3902, 0.5], ["C", "4f", 0.25, 0.25, 0.5], ["C", "4j", 0, 0.0563, 0.5]], "relaxed_in": "r²SCAN", "starting_structure": "a calculated one from the Alexandria database"}, "values": {"unscreened_plasma_energy_of_free_electrons_eV": 1.98, "least_unscreened_plasma_energy_over_polarisations_eV": 1.88, "polarisation_of_plasmon_and_onset": "along a", "lowest_plasmon_eV": 12.14, "interband_onset_eV": null, "reflectance_percent": {"450 nm": 50, "550 nm": 48, "633 nm": 51, "650 nm": 51}, "permittivity_at_633_nm": {"ε1": 2.0, "ε2": 19}, "interband_ε2": {"0.5 eV": 67, "0.75 eV": 39, "1 eV": 29, "1.25 eV": 24, "1.5 eV": 22, "2 eV": 19, "3 eV": 13, "5 eV": 8.2}, "colour_CIELAB": {"L*": 76, "a*": 1, "b*": 0, "C*": 1}, "sunlight_absorbed_by_an_opaque_piece_percent": 47, "daylight_through_a_10_nm_film_percent": 26, "width_of_hyperbolic_range_eV": 0.0, "absorption_of_a_small_sphere_in_water_um2_per_um3": {"400 to 700 nm": 16, "700 to 1350 nm": 5.7}, "mean_interband_ε2_from_800_to_2500_nm": 33}, "ground_state": {"method": "r²SCAN", "program": "dft", "energy_above_hull_meV_per_atom": 32, "magnetic_order": "none"}, "notes_on_the_results": {"notes": ["The free electrons' plasma energy is 1.98 eV (2.2 along a, 1.9 along b and 1.9 along c). The plasmon is given for light polarised along a, where the crystal conducts best. That polarisation's ε₁ first rises through zero at 1.00 eV, but with an ε₂ of 26 that is too damped to count as a plasmon. The lowest zero that is sharp, or has little loss, is the plasmon at 12.14 eV.", "For light polarised along a, the ε₂ of the transitions between bands is already over 1 at 0.3 eV, the lowest energy that is looked at, so no onset is given. A clear window, in which it stays under 1 just above the plasmon, is looked for only where the plasmon lies under 5 eV.", "At 633 nm, depending on the polarisation, it reflects 54% along a, 52% along b and 47% along c, a contrast of 7 points.", "The absorption of a small sphere of it in water has no strong, clear peak between 0.5 and 5 eV, but rises to 56 μm² per μm³ by 5 eV. The sphere's plasmon needs ε₁ near −3.5 and a small ε₂.", "From 4.81 eV to 6.10 eV, ε₁ is negative for one polarisation and positive for another, and that is the widest of several such stretches. But to count as hyperbolic it has to be larger in size than ε₂ in both, and no such range is 0.05 eV wide. Within that stretch it comes nearest at 5.04 eV, where ε is −0.14 + 8.0i along a, 0.56 + 8.1i along b and −0.51 + 8.0i along c."]}, "run_times": {"this_property": ["r²SCAN single point with independent-particle optics (21 atoms, 216 k-points, 108-point k-mesh for the optics, 350 bands, k·p interpolation between the k-points): 3.8 min on 16 vCPUs (Intel Xeon)."]}}